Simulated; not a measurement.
{"material": "amorphous SiO₂/largely crystalline HfO₂ with an oxide layer of 75% Ba and 25% Sc", "family": "dipole layers between amorphous silica and largely crystalline hafnia", "design": {"dopant": "Ba", "codopant": "Sc", "share": 25}, "added_cations_1e14_per_cm2": {"Ba": 5.44, "Sc": 1.81}, "method": "Learned potentials made this structure. NEP89 quenched the two films, and PET-MAD relaxed them, and then, with every mass set to 25 u, melted the middle of the stack at 5000 K, held it at 3200 K for 4.5 ps, cooled it to 1400 K in 9 ps and then to 100 K, and relaxed it. r²SCAN at 500 eV (PAW, Γ point, dipole correction) then relaxed it for up to 12 steps, towards 0.12 eV/Å. Atoms tagged 0 stayed where the potentials put them, and those tagged 2 moved as one body. The undoped stacks' and crystalline oxides' values were calculated beforehand in the DFT code, with the same PAW files. A threshold shift is the vacuum step of a blank, which is the same stack with a layer of HfO₂, less this stack's.", "check_against_measurements": "This method missed its check: for six elements, differences between mean shifts were 0.32 V off, where 0.25 was allowed and predicting no change gives 0.44. That supports a large change's direction, and not its size. The other quantities are unchecked. No measured shift was compared for Ba. Measured with Sc alone, in other stacks: −0.05 V for a whole film of its oxide, with fixed charge taken out (Adachi et al., ECS Transactions 11(4), 157, 2007).", "limits": "There is no silicon channel, gate metal or fixed charge, and the layer was put at the interface by hand. The potentials have no explicit long-range electrostatics. PET-MAD's energies favour large dipoles more than r²SCAN's do, so it probably exaggerates differences between layers. The slab's free faces can set its gap. The melt's height is fixed by an assumed volume for each oxide, which the added thickness mostly repeats.", "note": "This is one small glass. Its step scatters from glass to glass by 0.6 to 1.2 V, depending on the layer, so only the mean of many is a prediction. A state's shares are as the DFT code divides it among the atoms, and another division would give other shares.", "zero_of_the_shifts": "The blank only adds HfO₂ to HfO₂, which should shift nothing, yet its vacuum step lies 0.26 ± 0.05 V from that of the stack with no layer, for an unknown cause. So the zero of these shifts is unsure by about that much, and those from the blank were mostly more negative than the measured ones.", "threshold_shift_of_all_cells_V": {"mean": -1.13, "standard_error": 0.088, "cells": 126, "mean_from_the_stack_with_no_layer": -0.873}, "r2SCAN": {"vacuum_step_hafnia_less_silica_eV": 0.411, "slab_gap_eV": 3.685, "highest_filled_state_shares": {"O": 0.95, "Si": 0.0, "Hf": 0.04, "Ba": 0.01, "Sc": 0.0}, "lowest_empty_state_shares": {"O": 0.69, "Si": 0.28, "Hf": 0.0, "Ba": 0.03, "Sc": 0.0}, "threshold_shift_V": -1.834, "largest_force_left_eV_per_angstrom": 0.098, "dopants": {"Ba": {"effective_coordination_number": 5.28, "oxygen_bond_angstrom": 2.68, "share_of_its_oxygens_on_Si": 0.43, "share_of_its_oxygens_on_Hf": 0.57}, "Sc": {"effective_coordination_number": 4.64, "oxygen_bond_angstrom": 2.037, "share_of_its_oxygens_on_Si": 0.25, "share_of_its_oxygens_on_Hf": 0.62}}, "Si_O_Si_bridges": 44, "oxygens_on_one_Si": 8, "O_O_bonds": 0}, "structure_from_the_learned_potentials": {"cell_angstrom": [10.5, 10.5, 30.0], "elements": "O O Si O O O O O O Si Si O Si Si Si O O O Si O O O Si O O O Si Si O O Si O O O Si O Si O O Si O O O O O Si O Si O Si Si O O Si Si Si O O O O O Si O O O O Si Si O O O O Hf Hf O Hf O O Hf O Hf O O Hf Hf O Hf O Hf O O O O O O Hf O O O O O Hf O Hf O O Hf Hf O O Hf O O O O O O O O O Hf O O O O Hf O O Hf Hf Hf O O Hf O Hf Hf O O O O O Hf O Ba Sc O Ba O O Ba O Ba O O Ba O O Ba Sc O", "tags": "10000100011111010100010000011110100100011101110110011100100100010010101011121212111122212122221111112211112121212221212212112212111122222222112211111111111111111", "positions_angstrom": [[5.352, 4.634, 10.409], [2.27, 1.735, 8.648], [4.449, 5.534, 6.45], [8.019, 7.15, 5.458], [8.524, 3.012, 6.682], [0.856, 4.527, 10.722], [5.318, 6.712, 5.709], [0.569, 9.319, 8.898], [6.514, 10.289, 7.948], [2.964, 0.794, 9.846], [2.081, 7.995, 12.153], [5.764, 8.561, 9.918], [2.152, 1.099, 15.614], [1.566, 0.532, 12.759], [6.81, 8.898, 8.765], [0.962, 2.176, 15.673], [5.598, 1.404, 6.085], [8.344, 9.082, 9.42], [6.651, 0.181, 6.35], [6.735, 7.722, 7.656], [9.37, 0.597, 8.101], [0.141, 1.213, 13.018], [8.494, 4.187, 7.795], [1.124, 5.967, 8.573], [9.398, 8.479, 7.149], [2.342, 7.92, 7.427], [1.857, 1.486, 7.06], [9.759, 4.265, 10.298], [4.432, 1.105, 10.391], [2.584, 1.077, 13.931], [8.273, 4.11, 12.831], [7.057, 4.287, 8.495], [5.223, 3.097, 15.194], [2.818, 5.676, 6.356], [5.484, 4.293, 8.84], [10.268, 8.028, 16.392], [4.62, 2.615, 6.583], [8.17, 0.663, 5.913], [8.886, 5.684, 7.379], [4.995, 8.367, 11.337], [3.391, 8.25, 11.24], [5.446, 6.922, 11.921], [1.88, 10.378, 6.828], [5.016, 4.44, 12.944], [8.99, 3.443, 11.436], [0.648, 6.086, 10.108], [4.791, 5.529, 8.046], [5.591, 3.047, 13.681], [5.268, 9.715, 12.197], [1.972, 9.331, 8.062], [1.638, 6.504, 7.107], [9.5, 5.88, 10.133], [1.418, 9.402, 12.642], [5.772, 5.342, 11.827], [9.27, 1.555, 6.778], [6.573, 7.714, 6.036], [2.249, 7.072, 13.434], [0.367, 1.914, 6.501], [4.869, 4.063, 5.85], [6.949, 0.968, 11.113], [4.868, 2.918, 8.184], [9.285, 6.987, 6.496], [3.149, 9.836, 9.054], [9.402, 4.417, 13.876], [9.59, 3.572, 8.823], [6.321, 9.27, 5.563], [5.48, 0.779, 11.628], [9.541, 9.507, 8.405], [1.993, 0.905, 11.17], [3.066, 2.214, 6.263], [1.09, 7.281, 11.039], [0.346, 6.641, 6.105], [4.931, 4.317, 20.367], [8.44, 4.328, 20.429], [10.112, 0.12, 20.62], [3.138, 0.675, 23.005], [6.63, 0.44, 20.884], [8.388, 9.766, 22.526], [4.915, 9.49, 20.377], [6.637, 7.361, 24.54], [10.286, 1.524, 19.002], [9.957, 0.034, 17.555], [1.491, 5.469, 15.589], [6.626, 1.653, 19.181], [10.138, 5.922, 23.016], [3.134, 4.548, 24.49], [8.392, 3.258, 24.113], [1.785, 5.39, 18.737], [4.89, 8.509, 24.11], [6.577, 8.311, 20.646], [1.39, 7.038, 22.724], [4.887, 1.793, 22.719], [4.889, 7.04, 22.722], [3.136, 9.799, 24.473], [6.993, 7.612, 17.172], [8.206, 9.455, 20.373], [3.183, 3.148, 20.475], [1.695, 0.212, 18.827], [10.083, 3.034, 20.44], [1.2, 8.118, 19.224], [10.137, 7.36, 24.539], [3.138, 5.922, 23.016], [3.187, 0.457, 20.841], [1.387, 4.276, 20.349], [4.889, 0.365, 18.848], [10.15, 5.525, 20.869], [6.637, 5.925, 23.013], [3.231, 1.682, 19.002], [10.142, 2.108, 24.533], [6.721, 3.112, 20.574], [8.388, 8.512, 24.111], [6.604, 5.654, 20.907], [8.393, 4.517, 22.533], [1.392, 1.792, 22.714], [1.384, 9.764, 22.526], [8.452, 2.324, 18.49], [6.64, 9.804, 24.482], [3.217, 8.382, 20.72], [4.894, 9.765, 22.527], [10.143, 4.55, 24.491], [1.6, 9.574, 20.494], [3.138, 2.105, 24.54], [8.676, 7.993, 19.149], [1.388, 2.735, 18.727], [4.884, 4.514, 22.534], [4.888, 3.258, 24.114], [7.546, 10.098, 15.833], [6.639, 4.551, 24.484], [3.054, 6.99, 19.131], [6.662, 6.897, 19.039], [8.464, 9.028, 17.147], [3.147, 5.681, 20.884], [8.387, 7.041, 22.722], [10.14, 0.673, 23.006], [6.638, 2.111, 24.536], [1.388, 8.508, 24.111], [6.638, 0.675, 23.008], [3.141, 7.358, 24.542], [10.138, 9.802, 24.481], [8.39, 1.792, 22.72], [2.686, 7.647, 17.07], [7.937, 5.276, 18.766], [1.391, 3.257, 24.112], [1.388, 4.513, 22.531], [10.064, 5.63, 17.402], [1.082, 9.231, 17.457], [7.249, 3.001, 13.445], [3.685, 4.318, 16.71], [7.363, 5.275, 12.154], [3.263, 1.506, 16.77], [1.376, 3.961, 13.585], [5.059, 1.762, 12.848], [5.014, 9.539, 16.49], [4.842, 5.647, 18.825], [1.928, 9.987, 15.81], [9.246, 0.792, 11.008], [4.987, 2.882, 18.712], [4.832, 8.158, 18.81], [8.965, 1.652, 15.353], [1.621, 7.324, 15.37], [7.563, 10.291, 18.662]]}, "structure_after_r2SCAN": {"cell_angstrom": [10.5, 10.5, 30.0], "elements": "O O Si O O O O O O Si Si O Si Si Si O O O Si O O O Si O O O Si Si O O Si O O O Si O Si O O Si O O O O O Si O Si O Si Si O O Si Si Si O O O O O Si O O O O Si Si O O O O Hf Hf O Hf O O Hf O Hf O O Hf Hf O Hf O Hf O O O O O O Hf O O O O O Hf O Hf O O Hf Hf O O Hf O O O O O O O O O Hf O O O O Hf O O Hf Hf Hf O O Hf O Hf Hf O O O O O Hf O Ba Sc O Ba O O Ba O Ba O O Ba O O Ba Sc O", "tags": "10000100011111010100010000011110100100011101110110011100100100010010101011121212111122212122221111112211112121212221212212112212111122222222112211111111111111111", "positions_angstrom": [[5.351, 4.591, 10.415], [2.27, 1.735, 8.648], [4.449, 5.534, 6.45], [8.019, 7.15, 5.458], [8.524, 3.012, 6.682], [0.896, 4.5, 10.687], [5.318, 6.712, 5.709], [0.569, 9.319, 8.898], [6.514, 10.289, 7.948], [2.943, 0.786, 9.844], [2.138, 7.827, 12.058], [5.795, 8.46, 9.905], [2.287, 0.857, 15.523], [1.626, 0.385, 12.733], [6.81, 8.898, 8.765], [1.078, 1.906, 15.649], [5.598, 1.404, 6.085], [8.348, 9.056, 9.402], [6.651, 0.181, 6.35], [6.735, 7.722, 7.656], [9.37, 0.597, 8.101], [0.174, 0.974, 13.062], [8.494, 4.187, 7.795], [1.124, 5.967, 8.573], [9.398, 8.479, 7.149], [2.342, 7.92, 7.427], [1.857, 1.486, 7.06], [9.804, 4.2, 10.3], [4.394, 1.12, 10.402], [2.68, 0.977, 13.834], [8.37, 3.982, 12.79], [7.057, 4.287, 8.495], [5.526, 2.862, 15.197], [2.818, 5.676, 6.356], [5.484, 4.293, 8.84], [10.435, 7.78, 16.181], [4.62, 2.615, 6.583], [8.17, 0.663, 5.913], [8.886, 5.684, 7.379], [4.988, 8.203, 11.287], [3.416, 7.934, 11.059], [5.532, 6.821, 11.958], [1.88, 10.378, 6.828], [5.153, 4.28, 12.975], [9.084, 3.304, 11.402], [0.625, 6.053, 10.1], [4.791, 5.529, 8.046], [5.761, 2.867, 13.662], [5.086, 9.585, 12.133], [1.972, 9.331, 8.062], [1.638, 6.504, 7.107], [9.489, 5.806, 10.148], [1.616, 9.264, 12.586], [5.843, 5.229, 11.852], [9.27, 1.555, 6.778], [6.573, 7.714, 6.036], [2.313, 6.828, 13.272], [0.367, 1.914, 6.501], [4.869, 4.063, 5.85], [6.893, 0.649, 10.992], [4.868, 2.918, 8.184], [9.285, 6.987, 6.496], [3.149, 9.836, 9.054], [9.494, 4.316, 13.818], [9.59, 3.572, 8.823], [6.321, 9.27, 5.563], [5.442, 0.629, 11.585], [9.541, 9.507, 8.405], [1.939, 0.849, 11.136], [3.066, 2.214, 6.263], [1.001, 7.291, 10.99], [0.346, 6.641, 6.105], [5.126, 3.94, 20.189], [8.609, 3.906, 20.231], [10.302, -0.281, 20.43], [3.334, 0.254, 22.81], [6.814, 0.029, 20.688], [8.584, 9.346, 22.331], [5.106, 9.104, 20.193], [6.832, 6.94, 24.344], [10.48, 1.164, 18.855], [10.126, -0.274, 17.365], [1.612, 5.154, 15.485], [6.8, 1.275, 19.009], [10.333, 5.501, 22.821], [3.33, 4.127, 24.294], [8.587, 2.837, 23.917], [2.063, 4.987, 18.573], [5.085, 8.088, 23.915], [6.77, 7.913, 20.422], [1.585, 6.618, 22.528], [5.082, 1.372, 22.524], [5.084, 6.62, 22.526], [3.332, 9.378, 24.278], [7.159, 7.323, 16.992], [8.399, 9.061, 20.177], [3.388, 2.754, 20.34], [1.877, -0.151, 18.654], [10.262, 2.618, 20.307], [1.368, 7.738, 19.008], [10.332, 6.94, 24.344], [3.334, 5.501, 22.821], [3.38, 0.047, 20.65], [1.593, 3.87, 20.182], [5.076, -0.016, 18.657], [10.343, 5.129, 20.612], [6.833, 5.504, 22.818], [3.427, 1.315, 18.866], [10.338, 1.687, 24.337], [6.907, 2.705, 20.413], [8.584, 8.091, 23.916], [6.8, 5.251, 20.704], [8.589, 4.096, 22.338], [1.588, 1.371, 22.519], [1.579, 9.343, 22.33], [8.63, 1.975, 18.337], [6.836, 9.383, 24.287], [3.398, 7.99, 20.53], [5.089, 9.344, 22.332], [10.338, 4.13, 24.295], [1.78, 9.176, 20.301], [3.334, 1.684, 24.344], [8.902, 7.633, 18.932], [1.586, 2.365, 18.608], [5.079, 4.093, 22.338], [5.083, 2.837, 23.919], [7.723, 9.843, 15.625], [6.834, 4.13, 24.289], [3.265, 6.626, 18.963], [6.836, 6.515, 18.83], [8.62, 8.746, 16.918], [3.362, 5.293, 20.699], [8.582, 6.62, 22.527], [10.336, 0.252, 22.811], [6.834, 1.69, 24.34], [1.584, 8.087, 23.915], [6.834, 0.254, 22.812], [3.336, 6.938, 24.347], [10.333, 9.381, 24.286], [8.585, 1.371, 22.524], [2.846, 7.35, 16.882], [8.1, 4.886, 18.566], [1.586, 2.836, 23.917], [1.584, 4.092, 22.336], [10.307, 5.626, 17.614], [1.262, 8.952, 17.258], [7.392, 2.796, 13.31], [3.762, 3.968, 16.602], [7.442, 5.132, 12.104], [3.431, 1.232, 16.64], [1.426, 3.7, 13.539], [5.163, 1.616, 12.83], [5.124, 9.122, 16.334], [5.036, 5.283, 18.632], [2.121, 9.737, 15.63], [9.205, 0.626, 11.147], [5.167, 2.513, 18.564], [5.006, 7.788, 18.617], [9.02, 1.528, 15.441], [1.72, 6.994, 15.228], [7.758, 9.93, 18.476]]}, "run_times": ["melt and quench of 2 cells with the learned potential PET-MAD, 64 runs (161 atoms): 2,143 to 4,355 s each on 4 vCPUs (AMD EPYC, Intel Xeon).", "r²SCAN relaxation, 127 runs (161 atoms): 105 to 1,159 s each on 16 vCPUs (AMD EPYC, Intel Xeon).", "HSE06 single point, 4 runs (161 atoms): 403 to 1,160 s each on 16 vCPUs (AMD EPYC, Intel Xeon)."]}